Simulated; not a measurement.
{"formula": "PdCu3N", "space_group": "Pm-3m", "property": "Seebeck coefficient against doping and temperature", "of": {"carriers": "electrons"}, "method": {"name": "Boltzmann equation at a constant relaxation time, on HSE06's bands with spin–orbit coupling", "program": "The DFT code and BoltzTraP2 26.3.1", "known_error": "In our tests on five undoped semimetals at 300 K, it had the wrong sign in two, and missed the measured coefficients by 8 to 79 μV/K, while it gave another, Fe₂VAl, a false gap of about 1 eV. In later tests with the DFT code on ScAs and WSi₂, whose bands overlap by over 1 eV, it had the right signs, and missed their small coefficients by up to 7 μV/K. Our only test on a doped crystal whose bands overlap by over 0.1 eV in r²SCAN was Cu₃SbSe₄, which is really a semiconductor, and there it missed measured coefficients by up to 370 μV/K. Our tests had bands that were fitted to HSE06's levels at fewer k-points."}, "notes": ["Each mass is that of one parabolic band with as many electrons and the same conductivity or Seebeck coefficient. Those are of the electrons alone, and count the undoped crystal's own among them.", "While one sign of carrier conducts, the coefficient depends on how the relaxation time changes with energy, and not on its length. The second set of values has scattering in proportion to the density of states, which in doped crystals missed measurements by more, nearly always falling short, and sometimes had the wrong sign. Among undoped semimetals it had the measured sign in CoSi, NbP, NbAs, TaAs and ScAs, but on r²SCAN's bands not in Fe₂VAl.", "Doping only moves the Fermi level in the static crystal's bands, which is crude at 10²¹ per cm³. Phonon drag and polarons are left out, and whether the crystal can be so doped or so heated isn't calculated."], "caution": "Some of these results are doubtful; see the notes after them.", "values": {"net_doping_per_cm3": [1e+18, 1e+19, 1e+20, 1e+21], "seebeck_coefficient_microvolt_per_K": {"300 K": [31, 25, -49, -28], "600 K": [4, -1, -46, -56], "900 K": [-18, -21, -46, -78]}, "seebeck_coefficient_with_scattering_by_density_of_states_microvolt_per_K": {"300 K": [4, 3, -14, 9], "600 K": [-11, -12, -20, -9], "900 K": [-21, -21, -25, -24]}, "conductivity_over_relaxation_time_1e18_per_ohm_m_s": {"300 K": [18, 18, 20, 97], "600 K": [27, 27, 28, 95], "900 K": [36, 36, 38, 93]}, "undoped_seebeck_coefficient_microvolt_per_K": {"300 K": 31, "600 K": 4, "900 K": -18}, "undoped_seebeck_coefficient_with_scattering_by_density_of_states_microvolt_per_K": {"300 K": 5, "600 K": -11, "900 K": -21}, "undoped_conductivity_over_relaxation_time_1e18_per_ohm_m_s": {"300 K": 18, "600 K": 27, "900 K": 36}, "undoped_carriers_of_each_sign_per_cm3": {"300 K": 4e+19, "600 K": 8.4e+19, "900 K": 1.5e+20}, "fermi_level_above_the_conduction_band_bottom_eV": {"300 K": [0.07, 0.08, 0.13, 0.38], "600 K": [0.08, 0.08, 0.12, 0.36], "900 K": [0.09, 0.09, 0.12, 0.35]}, "conductivity_mass_in_electron_masses": {"300 K": [0.16, 0.16, 0.18, 0.29], "600 K": [0.19, 0.19, 0.2, 0.3], "900 K": [0.22, 0.22, 0.23, 0.31]}, "seebeck_mass_in_electron_masses": {"300 K": [0.6, 0.62, 0.76, 0.95], "600 K": [0.78, 0.78, 0.83, 0.95], "900 K": [0.86, 0.86, 0.88, 0.98]}, "highest_power_factor_over_relaxation_time_1e10_W_per_m_K2_s": {"300 K": 15, "600 K": 33, "900 K": 57}, "doping_at_that_power_factor_per_cm3": {"300 K": 3e+20, "600 K": 5e+20, "900 K": 1e+21}, "seebeck_coefficient_at_that_power_factor_microvolt_per_K": {"300 K": -62, "600 K": -75, "900 K": -78}, "overlap_of_these_bands_eV": 0.12}, "structure": {"cell": {"a": 3.843}, "sites": [["Pd", "1a", 0, 0, 0], ["Cu", "3c", 0, 0.5, 0.5], ["N", "1b", 0.5, 0.5, 0.5]], "relaxed_in": "r²SCAN", "starting_structure": "a calculated one from the Open Quantum Materials Database"}, "ground_state": {"method": "r²SCAN", "program": "dft", "energy_above_hull_meV_per_atom": 131, "magnetic_order": "none"}, "notes_on_the_results": {"notes": ["HSE06's levels were calculated at every k-point. A rough fit to them, from r²SCAN's bands, served only to choose the first of those k-points.", "The bands have an overlap of 0.12 eV, against an overlap of 0.15 eV in r²SCAN with spin–orbit coupling. A narrow gap or an overlap can change much with the method, and these results with it.", "Within 0.3 eV of their bottom, the conduction bands have minima at a point near k = (0.5, 0.5, 0.32) (6 valleys) and at R (one valley, shared by 2 bands, 0.21 eV higher). Here k is in the reciprocal axes of the conventional cell. Valleys with a barrier of under 15 meV between them count as one. Where two bands cross, the interpolation can make the crossing look like a valley.", "The sums count the calculated bands' states within 1.2 eV of the band edges, with BoltzTraP2's limit on the Fermi function's argument (fd._FD_XMAX) set to 60. For the second set, our script finds the mean squared velocity at each energy in bins of 0.005 meV, on up to eight randomly shifted k-meshes.", "BoltzTraP2 interpolated the bands from 310 k-points that symmetry leaves distinct, and misses further points near the edges by about 1 meV. As a check, the sums were repeated with those further points in the interpolation, and on a coarser mesh of the interpolated bands, each time with other random shifts. That changes the given tables of Seebeck coefficients and conductivities by 2% or less, with a coefficient's size taken as at least 86 μV/K and at most 500.", "If the real crystal has a gap, even HSE06 may leave it too narrow or closed, since the structure was relaxed without one, which can move the bonds that set it.", "The undoped crystal's own electrons and holes change the coefficient by 10 μV/K or more up to 10²⁰ per cm³ at 300 K, up to 10²⁰ at 600 K and up to 10²⁰ at 900 K, and the second set's often at heavier doping and lower temperature too. Those values, of which some even have their sign reversed, hang on the overlap, and on giving electrons and holes the same relaxation time.", "The undoped values hang on the overlap, and the coefficient above all on the assumption that electrons and holes have the same relaxation time. At 600 K the two sets disagree even in its sign, so the bands alone don't settle it.", "The highest power factor is sought among the dopings of 10¹⁷ to 10²¹ per cm³ that give the coefficient the carriers' own sign, and leave the Fermi level within 0.5 eV of the overlap. At 900 K it is still rising at one of those limits. At 300, 600 and 900 K its coefficient is under 100 μV/K in size, so the carriers' own conduction of heat would leave a poor thermoelectric.", "The remaining notes are on the crystal's structure and ground state.", "The ground state's bands, in r²SCAN, touch or overlap only slightly, and that functional can close a real gap."]}, "run_times": {"this_property": ["r²SCAN+SOC single point with band energies, 4 runs (5 atoms, 11×11×11 k-mesh): from 8 s (bands at 10 k-points) to 16 s (bands at 51 k-points) on 4 vCPUs (AMD EPYC), summing to 46 s.", "r²SCAN+SOC single point with band energies, 3 runs (5 atoms, 11×11×11 k-mesh): from 9 s (bands at 118 k-points) to 11 s (bands at 149 k-points) on 16 vCPUs (AMD EPYC), summing to 30 s.", "Gaussian-process model of a hybrid's correction to the bands, 5 runs: 1 to 3 s each on 4 vCPUs (Intel Xeon), summing to 10 s.", "HSE06+SOC single point with band energies, 4 runs (5 atoms, 5×5×5 k-mesh, light settings): from 20 s to 28 s (both of those: bands at 13 k-points) on 16 vCPUs (AMD EPYC), summing to 90 s.", "HSE06+SOC single point with band energies, 6 runs (5 atoms, 5×5×5 k-mesh, light settings): from 27 s (bands at 2 k-points) to 9.1 min (bands at 117 k-points) on 16 vCPUs (Intel Xeon), summing to 27 min.", "BoltzTraP2, band interpolation and Boltzmann transport, 3 runs (5 atoms, 6 bands): from 32 s (346 irreducible k-points) to 40 s (310 irreducible k-points) on 4 vCPUs (AMD EPYC), summing to 1.8 min.", "BoltzTraP2, band interpolation and search for valleys (5 atoms, 6 bands, 310 irreducible k-points): 25 s on 4 vCPUs (AMD EPYC).", "Together these used 8.0 vCPU-hours."]}}